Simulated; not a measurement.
{"formula": "CsAlF4·2H2O", "space_group": "C2/c", "property": "Seebeck coefficient against doping and temperature", "of": {"carriers": "holes"}, "method": {"name": "Boltzmann equation at a constant relaxation time, on r²SCAN's bands with spin–orbit coupling", "program": "The DFT code and BoltzTraP2 26.3.1", "known_error": "In our only tests with gaps over 1 eV in r²SCAN, on three oxides and TiCoSb, whose gaps reach 2.2 eV, it fell short of all 14 measured coefficients, typically by a third."}, "notes": ["BoltzTraP2 interpolated the bands from 125 k-points that symmetry leaves distinct, and misses further points near the edges by about 2 meV.", "Each mass is that of one parabolic band with as many holes and the same conductivity or Seebeck coefficient.", "The values without an axis are for grains of all orientations side by side. In so low a symmetry the axes are the conductivity's principal ones, which are found anew at each doping and temperature.", "While one sign of carrier conducts, the coefficient depends on how the relaxation time changes with energy, and not on its length. The second set of values has scattering in proportion to the density of states, which in doped crystals missed measurements by more, nearly always falling short, and sometimes had the wrong sign.", "Doping only moves the Fermi level in the static crystal's bands, which is crude at 10²¹ per cm³. Phonon drag and polarons are left out, and whether the crystal can be so doped or so heated isn't calculated.", "The remaining notes are on the crystal's structure and ground state.", "The gap in r²SCAN is typically 20 to 30% too narrow, by our tests."], "caution": "Some of these results are doubtful; see the notes after them.", "values": {"net_doping_per_cm3": [1e+18, 1e+19, 1e+20, 1e+21], "seebeck_coefficient_microvolt_per_K": {"300 K": [766, 568, 370, 176], "600 K": [826, 628, 430, 232], "900 K": [862, 664, 465, 268]}, "seebeck_coefficient_with_scattering_by_density_of_states_microvolt_per_K": {"300 K": [710, 511, 314, 132], "600 K": [804, 606, 408, 215], "900 K": [848, 650, 452, 255]}, "seebeck_coefficient_by_axis_microvolt_per_K": {"best conducting": {"300 K": [777, 579, 381, 185], "600 K": [822, 624, 425, 225], "900 K": [843, 644, 446, 245]}, "second": {"300 K": [716, 517, 319, 123], "600 K": [834, 636, 438, 252], "900 K": [925, 726, 529, 338]}, "third": {"300 K": [742, 544, 347, 160], "600 K": [859, 661, 464, 274], "900 K": [935, 737, 539, 346]}}, "conductivity_over_relaxation_time_1e18_per_ohm_m_s": {"300 K": [0.0019, 0.019, 0.19, 1.6], "600 K": [0.0011, 0.011, 0.11, 1.0], "900 K": [0.00084, 0.0084, 0.084, 0.8]}, "conductivity_over_relaxation_time_by_axis_1e18_per_ohm_m_s": {"best conducting": {"300 K": [0.0045, 0.045, 0.45, 4.0], "600 K": [0.0028, 0.028, 0.27, 2.6], "900 K": [0.002, 0.02, 0.19, 1.8]}, "second": {"300 K": [0.00082, 0.0082, 0.079, 0.57], "600 K": [0.00038, 0.0038, 0.037, 0.33], "900 K": [0.00034, 0.0034, 0.034, 0.33]}, "third": {"300 K": [0.00041, 0.0041, 0.04, 0.31], "600 K": [0.00024, 0.0024, 0.024, 0.22], "900 K": [0.00023, 0.0023, 0.023, 0.23]}}, "fermi_level_below_the_valence_band_top_eV": {"300 K": [-0.18, -0.12, -0.06, 0.0], "600 K": [-0.41, -0.3, -0.18, -0.05], "900 K": [-0.66, -0.48, -0.3, -0.12]}, "conductivity_mass_in_electron_masses": {"300 K": [15, 15, 15, 17], "600 K": [25, 25, 25, 27], "900 K": [33, 33, 34, 35]}, "seebeck_mass_in_electron_masses": {"300 K": [8.2, 8.2, 8.2, 7.8], "600 K": [6.6, 6.6, 6.6, 6.3], "900 K": [5.8, 5.8, 5.8, 5.6]}, "highest_power_factor_over_relaxation_time_1e10_W_per_m_K2_s": {"300 K": 5.1, "600 K": 5.5, "900 K": 5.7}, "doping_at_that_power_factor_per_cm3": {"300 K": 9e+20, "600 K": 1e+21, "900 K": 1e+21}, "seebeck_coefficient_at_that_power_factor_microvolt_per_K": {"300 K": 189, "600 K": 232, "900 K": 268}, "gap_of_these_bands_eV": 7.33}, "structure": {"cell": {"a": 11.498, "b": 6.65, "c": 8.828, "beta": 123.4}, "sites": [["Cs", "4e", 0, 0.2269, 0.25], ["Al", "4c", 0.25, 0.25, 0], ["O", "8f", 0.1425, 0.3423, 0.7517], ["H", "8f", 0.0548, 0.2731, 0.6623], ["H", "8f", 0.1829, 0.4054, 0.689], ["F", "8f", 0.092, 0.1695, 0.9757], ["F", "8f", 0.2313, 0.4964, 0.0709]], "relaxed_in": "r²SCAN", "starting_structure": "a calculated one from the Materials Project"}, "ground_state": {"method": "r²SCAN", "program": "dft", "energy_above_hull_meV_per_atom": 0, "magnetic_order": "none"}, "notes_on_the_results": {"notes": ["The holes are so heavy that they may hop rather than move in bands, which the calculation assumes.", "The bands have a gap of 7.33 eV, against a gap of 7.33 eV without spin–orbit coupling.", "Within 0.3 eV of their top, the valence bands have maxima at the zone-boundary point k = (1, 0, 0) (one valley), at the zone-boundary point k = (0, 0, 0.5) (one valley, 0.08 eV lower), at a point near k = (0.92, 0.31, −0.75) (2 valleys, 0.22 eV lower), at the zone-boundary point k = (1, 0, −0.5) (one valley, 0.24 eV lower) and further off at other points. Here k is in the reciprocal axes of the conventional cell. Valleys with a barrier of under 15 meV between them count as one.", "The highest power factor is sought among the dopings of 10¹⁷ to 10²¹ per cm³ that give the coefficient the carriers' own sign, and leave the Fermi level within 0.5 eV of the gap. At 600 and 900 K it is still rising at one of those limits."]}, "run_times": {"this_property": ["r²SCAN+SOC single point with band energies, 3 runs (24 atoms, 36 k-points): from 17 s (bands at 36 k-points) to 24 s (bands at 82 k-points) on 16 vCPUs (AMD EPYC), summing to 60 s.", "BoltzTraP2, band interpolation and Boltzmann transport (24 atoms, 16 bands, 125 irreducible k-points): 6 s on 4 vCPUs (AMD EPYC).", "BoltzTraP2, band interpolation and search for valleys (24 atoms, 16 bands, 125 irreducible k-points): 2 s on 4 vCPUs (AMD EPYC).", "Together these used 17 vCPU-minutes."]}}